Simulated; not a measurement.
{"formula": "EuMg2Sb2", "space_group": "P-3m1", "property": "a calculation that gave no result", "of": "relaxed structure and ground state", "method": {"name": "optB88-vdW", "program": "VASP 6.6.1", "in_general": "The crystal is relaxed with density functional theory in VASP, a plane-wave PAW code, using optB88-vdW, a nonlocal van der Waals functional, with spin. DFT starts from a learned potential's guess (PET-MAD or PET-OMat) where that lies near the starting structure, and from the starting structure too where the guess goes far. A few collinear magnetic orders are tried wherever a moment survives, and the relaxation keeps the starting symmetry unless such an order lowers it. All this is at 0 K, for perfectly ordered crystals, without zero-point energy, spin–orbit coupling or a Hubbard U. VASP gives the energies, forces and stresses, and our own optimiser moves the atoms and the cell, with the stress corrected for the finite cutoff."}, "notes": ["Its times may leave out other runs that it had begun."], "structure": {"relaxed_in": null, "starting_structure": "a measured one from the Crystallography Open Database", "before_relaxation": {"space_group": "P-3m1", "cell": {"a": 4.695, "c": 7.724}, "sites": [["Eu", "1a", 0, 0, 0], ["Mg", "2d", "1/3", "2/3", 0.3692], ["Sb", "2d", "1/3", "2/3", 0.7471]]}}, "notes_on_the_results": {"notes": ["The electrons did not reach self-consistency."]}, "run_times": {"this_calculation": ["VASP, optB88-vdW single point, 9 runs (spin-polarised): from 2.7 min (5 atoms, 36 k-points, light settings) to 40 min (10 atoms, 225 k-points) on 16 vCPUs, summing to 2.1 h.", "VASP, optB88-vdW single point (20 atoms, 96 k-points, spin-polarised, light settings): 2.4 h on 32 vCPUs (Intel Xeon).", "The learned potential PET-OMat, finite-difference Hessian to precondition DFT's relaxation, 2 runs (5 atoms): 9 to 11 s each on 4 vCPUs (AMD EPYC).", "VASP, optB88-vdW relaxation, 2 runs (5 atoms, spin-polarised, 3 steps): 8.9 min (196 k-points) and 15 min (450 k-points) on 16 vCPUs (AMD EPYC).", "VASP, optB88-vdW single point with band energies, with its SCF unconverged, 2 runs (5 atoms, 450 k-points, spin-polarised): 15 to 38 min each on 16 vCPUs (AMD EPYC).", "VASP, check of an input that wasn't run, unfinished: 1 s on 16 vCPUs (AMD EPYC).", "Together these used 131 vCPU-hours."]}}